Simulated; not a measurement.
{"material": "amorphous Al₀.₉Si₀.₁O₀.₃₄N₀.₈ on GaN", "family": "amorphous insulators on GaN and silicon carbide", "design": {"channel": "GaN", "host": "Al", "guest": "Si", "share": 0.1, "nitrogen": 0.7}, "what": "one cell of amorphous Al₀.₉Si₀.₁O₀.₃₄N₀.₈", "formula": "Al55N49O21Si6", "method": "Quenched from the melt with the learned potential PET-MAD, which also gave the vibrations, and relaxed with its cell in r²SCAN (our DFT code). The gap with vibrations is from one snapshot, so its difference from the gap at rest is noisy. A gap is at Γ. It passes over one filled level for every 20 anions, and up to as many empty ones that are spread over fewer than ten atoms. Our DFT code is version 0.2.0, and VASP is version 6.6.1, in our patched build r10. PET-MAD gives forces in two ways, as the gradient of its energy and by a quicker direct prediction, which needn't agree with it. This cell was quenched with the gradient, and the glasses in the method's own check against measurements with the direct forces. The optical permittivity is from r²SCAN in VASP.", "check_against_measurements": {"summary": "Barriers for holes were compared with 18 photoemission values from three groups, mostly of simple oxides on GaN. A change of insulator within one group's values was 0.63 eV off, against 1.03 eV for predicting no change, but among the metal oxides alone it was hardly better than predicting no change. Barriers for electrons failed the same check (1.6 eV off, no better than no change), and oxynitrides, the interface's own dipole and the other properties are unchecked.", "properties": {"barrier for holes": {"bar": "missed, with an error in a change of 0.63 eV, where 0.5 was allowed and predicting no change gives 1.03", "least_change_taken_as_resolved": "0.65 eV"}}, "failed": {"barrier for electrons": "an error in a change of 1.63 eV, against a bar of 0.50 and 1.60 for predicting no change"}}, "known_limit": "Against 12 measured cases on GaN and SiC, ten of this method's conduction edges were within about 0.8 eV, as often high as low. MgO's was about 3 eV too low, and that of an oxide of Al and Ti 1.5 eV too high. So a change in the barrier for electrons between insulators was no better than predicting none.", "caveats": ["By our own rule, a cell is partly crystallised if its cations' strongest Bragg peak is over half a perfect crystal's. Glassy ones have 0.15 to 0.4 of it, and some lie between.", "The hybrid's gaps of these glasses can miss those of real films by about 2 eV either way. Silica's is 9.9 eV against a measured 8.9 (Afanas'ev and Stesmans, 2000), and MgO's barriers on GaN are 2.3 eV for holes and 0.1 for electrons, against a measured 1.2 and 2.8 (Supardan and colleagues, 2019)."], "quench_ps": 13.8, "partly_crystallised": false, "density_g_cm3": 3.068, "optical_permittivity_zz": 3.835, "gap_ev": {"r2scan": 3.293, "hse06": 4.084, "dielectric_dependent_pbe0": 4.912, "dielectric_dependent_pbe0_with_vibrations": 4.751}, "cations": {"Al": {"anions_around": 4.109, "median_bond_angstrom": 1.881}, "Si": {"anions_around": 4.0, "median_bond_angstrom": 1.735}}, "largest_force_left_ev_angstrom": 0.031, "structure_from_learned_potential": {"lattice_angstrom": [[11.327, 0.0, 0.0], [0.0, 11.327, 0.0], [0.0, 0.0, 11.327]], "sites_fractional": [["N", 0.8369, 0.6212, 0.5357], ["Al", 0.9361, 0.6433, 0.6606], ["O", 0.7922, 0.3047, 0.9921], ["O", 0.88, 0.1225, 0.7097], ["Al", 0.2704, 0.5444, 0.4778], ["N", 0.8964, 0.084, 0.0067], ["Al", 0.8617, 0.9316, 0.9787], ["N", 0.3125, 0.0108, 0.1957], ["Al", 0.4876, 0.5057, 0.1391], ["N", 0.704, 0.4445, 0.8014], ["N", 0.387, 0.6621, 0.5142], ["Al", 0.7785, 0.8301, 0.7842], ["N", 0.2166, 0.85, 0.956], ["N", 0.4588, 0.1861, 0.1202], ["Al", 0.7049, 0.4666, 0.6251], ["Al", 0.8451, 0.3812, 0.873], ["N", 0.2541, 0.895, 0.4366], ["O", 0.9381, 0.879, 0.1167], ["N", 0.9475, 0.6431, 0.2729], ["Al", 0.5914, 0.942, 0.9191], ["N", 0.7257, 0.8554, 0.9407], ["Al", 0.4729, 0.1542, 0.9542], ["N", 0.2739, 0.3787, 0.4708], ["Al", 0.7158, 0.7305, 0.5512], ["N", 0.5115, 0.4058, 0.2711], ["O", 0.6196, 0.6839, 0.4094], ["Al", 0.5926, 0.9594, 0.6301], ["Al", 0.1326, 0.3354, 0.8674], ["Al", 0.1009, 0.8184, 0.0678], ["N", 0.6222, 0.0799, 0.9859], ["O", 0.5766, 0.6274, 0.1589], ["Al", 0.4058, 0.331, 0.7577], ["Si", 0.9367, 0.2533, 0.6909], ["Al", 0.6605, 0.3954, 0.3515], ["Al", 0.5922, 0.087, 0.1446], ["Al", 0.0432, 0.1097, 0.9462], ["N", 0.3512, 0.0523, 0.9106], ["O", 0.8113, 0.0386, 0.2271], ["Al", 0.0142, 0.1185, 0.3853], ["Al", 0.9644, 0.0387, 0.1685], ["N", 0.9924, 0.9176, 0.5887], ["Al", 0.2567, 0.001, 0.0345], ["Al", 0.9625, 0.7314, 0.8696], ["Al", 0.6279, 0.7523, 0.0373], ["O", 0.2857, 0.1002, 0.6294], ["Al", 0.3463, 0.1757, 0.2378], ["N", 0.6899, 0.2342, 0.3825], ["N", 0.2249, 0.3024, 0.2349], ["N", 0.2493, 0.2781, 0.77], ["Al", 0.1464, 0.8624, 0.8011], ["N", 0.6132, 0.6339, 0.649], ["N", 0.4462, 0.7731, 0.2778], ["O", 0.5411, 0.9309, 0.7736], ["O", 0.0552, 0.9897, 0.3025], ["Al", 0.5331, 0.5913, 0.5161], ["N", 0.0589, 0.4494, 0.1387], ["Al", 0.4496, 0.914, 0.1919], ["Al", 0.7576, 0.4296, 0.086], ["Al", 0.3133, 0.6837, 0.2101], ["Al", 0.0788, 0.2839, 0.1474], ["Al", 0.2495, 0.2572, 0.5982], ["Al", 0.9473, 0.4732, 0.2671], ["Al", 0.5245, 0.6257, 0.7921], ["N", 0.5901, 0.4385, 0.4985], ["N", 0.2415, 0.8504, 0.6644], ["Al", 0.5582, 0.3043, 0.1541], ["Al", 0.9045, 0.7066, 0.4161], ["O", 0.2357, 0.5675, 0.6363], ["O", 0.1042, 0.0207, 0.0699], ["O", 0.1177, 0.2414, 0.9986], ["N", 0.9984, 0.6959, 0.0232], ["Si", 0.5692, 0.3983, 0.8886], ["Al", 0.3733, 0.8395, 0.9109], ["N", 0.7912, 0.4217, 0.245], ["N", 0.8508, 0.5167, 0.9731], ["N", 0.5802, 0.9943, 0.2777], ["Al", 0.1997, 0.9318, 0.2883], ["Al", 0.8845, 0.7311, 0.1518], ["Al", 0.9754, 0.401, 0.5387], ["Al", 0.1255, 0.8439, 0.5384], ["O", 0.0641, 0.7231, 0.4563], ["N", 0.2346, 0.578, 0.3161], ["N", 0.3357, 0.5574, 0.0931], ["Si", 0.8607, 0.9426, 0.5196], ["Al", 0.1054, 0.6791, 0.3089], ["O", 0.6919, 0.2106, 0.1554], ["O", 0.1519, 0.1855, 0.4275], ["Al", 0.4446, 0.3379, 0.4568], ["N", 0.3768, 0.6989, 0.8224], ["Al", 0.2213, 0.4676, 0.1893], ["N", 0.8331, 0.672, 0.7865], ["N", 0.815, 0.8445, 0.4117], ["Al", 0.3162, 0.7032, 0.6671], ["Si", 0.5952, 0.7161, 0.2693], ["N", 0.7416, 0.8831, 0.628], ["O", 0.4175, 0.2936, 0.6076], ["Al", 0.7617, 0.1905, 0.5234], ["N", 0.4478, 0.4786, 0.8315], ["Al", 0.9769, 0.0015, 0.7271], ["O", 0.0533, 0.2732, 0.6044], ["N", 0.9715, 0.1978, 0.2374], ["Al", 0.7591, 0.1596, 0.0071], ["N", 0.7144, 0.7829, 0.1912], ["N", 0.4904, 0.8578, 0.0321], ["Al", 0.8071, 0.2009, 0.2705], ["Si", 0.1652, 0.3237, 0.3789], ["O", 0.0092, 0.504, 0.6544], ["N", 0.8292, 0.3313, 0.5992], ["N", 0.0701, 0.7076, 0.754], ["N", 0.8728, 0.0866, 0.4665], ["N", 0.0371, 0.4085, 0.3913], ["O", 0.6258, 0.0925, 0.5499], ["O", 0.4682, 0.9118, 0.5365], ["N", 0.931, 0.8884, 0.8382], ["Al", 0.2562, 0.1118, 0.7883], ["Al", 0.5723, 0.1162, 0.3989], ["N", 0.9761, 0.3118, 0.8215], ["Al", 0.3185, 0.9634, 0.5725], ["Al", 0.3957, 0.8043, 0.4344], ["O", 0.4322, 0.1891, 0.3803], ["Al", 0.1269, 0.5571, 0.7443], ["N", 0.6233, 0.6416, 0.9195], ["N", 0.1584, 0.4988, 0.8944], ["N", 0.5922, 0.4182, 0.0407], ["Al", 0.3228, 0.559, 0.919], ["Si", 0.7491, 0.5814, 0.8724], ["N", 0.5195, 0.2637, 0.8503], ["Al", 0.7375, 0.9179, 0.2859], ["N", 0.1798, 0.7862, 0.2075], ["Al", 0.0235, 0.5361, 0.0067], ["N", 0.1107, 0.0413, 0.8105]]}, "structure_after_r2scan": {"lattice_angstrom": [[10.92, 0.044, 0.156], [0.044, 11.938, -0.011], [0.156, -0.011, 11.108]], "sites_fractional": [["N", 0.8397, 0.6339, 0.5303], ["Al", 0.9417, 0.6288, 0.6515], ["O", 0.7958, 0.3051, 0.999], ["O", 0.8622, 0.1232, 0.7055], ["Al", 0.2734, 0.5363, 0.4807], ["N", 0.8975, 0.0803, 0.9962], ["Al", 0.8791, 0.9333, 0.9701], ["N", 0.3157, 0.0091, 0.1958], ["Al", 0.4893, 0.4968, 0.1547], ["N", 0.7059, 0.4529, 0.8068], ["N", 0.3717, 0.6664, 0.5198], ["Al", 0.7974, 0.8258, 0.7791], ["N", 0.2227, 0.8708, 0.9561], ["N", 0.4542, 0.1894, 0.12], ["Al", 0.6894, 0.4597, 0.6317], ["Al", 0.8449, 0.3836, 0.877], ["N", 0.2544, 0.8954, 0.4395], ["O", 0.9576, 0.8764, 0.1042], ["N", 0.9499, 0.6479, 0.2698], ["Al", 0.5908, 0.951, 0.9185], ["N", 0.7348, 0.8671, 0.9293], ["Al", 0.4744, 0.1653, 0.9511], ["N", 0.2769, 0.3761, 0.4681], ["Al", 0.7092, 0.7244, 0.5651], ["N", 0.5039, 0.3901, 0.2803], ["O", 0.6166, 0.6997, 0.4234], ["Al", 0.5863, 0.9485, 0.6356], ["Al", 0.1315, 0.335, 0.8637], ["Al", 0.1146, 0.8052, 0.065], ["N", 0.6229, 0.0846, 0.9806], ["O", 0.5785, 0.6011, 0.2066], ["Al", 0.4119, 0.3361, 0.7505], ["Si", 0.9218, 0.2487, 0.6918], ["Al", 0.6626, 0.393, 0.3558], ["Al", 0.5848, 0.09, 0.144], ["Al", 0.0452, 0.1295, 0.9448], ["N", 0.3479, 0.0777, 0.909], ["O", 0.8128, 0.0282, 0.2147], ["Al", 0.0193, 0.1195, 0.3836], ["Al", 0.9737, 0.0431, 0.1625], ["N", 0.9925, 0.9393, 0.5762], ["Al", 0.2636, 0.012, 0.0337], ["Al", 0.9931, 0.7265, 0.8526], ["Al", 0.6369, 0.7688, 0.0247], ["O", 0.2985, 0.0999, 0.6238], ["Al", 0.3364, 0.1728, 0.2399], ["N", 0.6744, 0.2326, 0.393], ["N", 0.223, 0.3065, 0.2314], ["N", 0.2508, 0.2825, 0.7566], ["Al", 0.1476, 0.9103, 0.8144], ["N", 0.6093, 0.6276, 0.6572], ["N", 0.4483, 0.7747, 0.2773], ["O", 0.5187, 0.9184, 0.7821], ["O", 0.0591, 0.995, 0.2992], ["Al", 0.5248, 0.5965, 0.5218], ["N", 0.0556, 0.4515, 0.1421], ["Al", 0.4512, 0.9109, 0.1931], ["Al", 0.7595, 0.4288, 0.0933], ["Al", 0.323, 0.6775, 0.2123], ["Al", 0.0705, 0.2913, 0.1518], ["Al", 0.2695, 0.2503, 0.5842], ["Al", 0.9448, 0.4831, 0.2734], ["Al", 0.5187, 0.6223, 0.8001], ["N", 0.5849, 0.4505, 0.4983], ["N", 0.232, 0.8593, 0.6762], ["Al", 0.5561, 0.299, 0.1588], ["Al", 0.9021, 0.719, 0.4116], ["O", 0.2522, 0.5374, 0.6425], ["O", 0.1124, 0.0531, 0.0675], ["O", 0.1119, 0.2566, 0.9985], ["N", 0.0125, 0.6906, 0.0132], ["Si", 0.5697, 0.4011, 0.8941], ["Al", 0.3814, 0.8289, 0.9022], ["N", 0.7883, 0.4339, 0.2519], ["N", 0.8536, 0.5137, 0.9755], ["N", 0.5768, 0.9948, 0.2763], ["Al", 0.2025, 0.9267, 0.2883], ["Al", 0.8928, 0.7341, 0.1455], ["Al", 0.964, 0.3863, 0.5381], ["Al", 0.122, 0.8491, 0.5416], ["O", 0.0635, 0.7363, 0.4546], ["N", 0.2359, 0.5759, 0.3192], ["N", 0.3386, 0.5536, 0.0957], ["Si", 0.8582, 0.9481, 0.5047], ["Al", 0.1105, 0.6806, 0.3117], ["O", 0.6926, 0.2033, 0.1629], ["O", 0.1584, 0.19, 0.4237], ["Al", 0.4498, 0.3384, 0.4421], ["N", 0.3638, 0.6894, 0.8304], ["Al", 0.22, 0.4674, 0.1925], ["N", 0.8454, 0.6733, 0.7897], ["N", 0.8216, 0.8545, 0.3965], ["Al", 0.2739, 0.698, 0.6824], ["Si", 0.5973, 0.714, 0.2758], ["N", 0.7401, 0.8759, 0.6288], ["O", 0.4345, 0.2901, 0.5989], ["Al", 0.7467, 0.1848, 0.5344], ["N", 0.4486, 0.4775, 0.8341], ["Al", 0.9747, 0.0148, 0.7175], ["O", 0.0356, 0.2608, 0.595], ["N", 0.9663, 0.1938, 0.2388], ["Al", 0.7627, 0.1638, 0.0108], ["N", 0.7125, 0.7788, 0.1825], ["N", 0.4925, 0.861, 0.0286], ["Al", 0.8012, 0.1694, 0.2897], ["Si", 0.1647, 0.3247, 0.3786], ["O", 0.9963, 0.487, 0.6526], ["N", 0.8099, 0.3249, 0.6048], ["N", 0.0887, 0.6796, 0.725], ["N", 0.8589, 0.0886, 0.452], ["N", 0.0329, 0.4066, 0.3919], ["O", 0.6165, 0.0796, 0.5575], ["O", 0.4682, 0.9025, 0.5394], ["N", 0.963, 0.8825, 0.8276], ["Al", 0.2613, 0.1271, 0.7827], ["Al", 0.5597, 0.1116, 0.4058], ["N", 0.9711, 0.3031, 0.8199], ["Al", 0.3169, 0.9613, 0.5769], ["Al", 0.3939, 0.8004, 0.4403], ["O", 0.4194, 0.1833, 0.3815], ["Al", 0.1255, 0.5291, 0.7355], ["N", 0.625, 0.6463, 0.9289], ["N", 0.1541, 0.4894, 0.893], ["N", 0.5912, 0.415, 0.0484], ["Al", 0.3185, 0.5518, 0.9218], ["Si", 0.7548, 0.5843, 0.8766], ["N", 0.527, 0.2733, 0.8492], ["Al", 0.7335, 0.9158, 0.2745], ["N", 0.1898, 0.7822, 0.2083], ["Al", 0.0244, 0.5347, 0.0085], ["N", 0.1073, 0.0641, 0.8028]]}, "run_times": ["r²SCAN and HSE06 on the channel's crystal in our DFT code (4 atoms): 11 s on 16 vCPUs (Intel Xeon).", "melt and quench of the insulator on the channel with PET-MAD, 10 runs (325 atoms): 1,555 to 1,961 s each on 16 vCPUs (AMD EPYC).", "r²SCAN relaxation of the stack in our DFT code, 10 runs (415 atoms): 449 to 1,311 s each on 16 vCPUs (Intel Xeon).", "melt, quench and vibrations of the glass with PET-MAD, on its energy's gradient, 6 runs (131 atoms): 4,932 to 5,283 s each on 4 vCPUs (AMD EPYC).", "r²SCAN relaxation of the glass in our DFT code, 6 runs (131 atoms): 84 to 414 s each on 16 vCPUs (AMD EPYC, Intel Xeon).", "levels of the glass in our DFT code, once with HSE06 and twice with dielectric-dependent PBE0, 6 runs (131 atoms): 136 to 345 s each on 16 vCPUs (AMD EPYC, Intel Xeon)."]}